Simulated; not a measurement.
{"formula": "PbInBr3", "space_group": "P2_1/m", "property": "refractive index and optical absorption", "method": {"name": "r²SCAN with spin–orbit coupling, by independent particles, with the shift that would give HSE06's gap without the coupling, and without excitons, local fields or phonons", "program": "dft", "known_error": "In our tests it missed 15 measured gaps of compounds of Tl, Pb or Bi by 0.4 eV on average, mostly too low, and eight refractive indices were 4% too high."}, "notes": ["Each transition is smeared by 0.1 eV, which limits how well an onset is placed.", "If this is a halide perovskite, its gap with the coupling is far too narrow: in our tests by 0.5 eV with germanium, and in static cubic cells by 1.1 to 2.1 with tin and 1.5 with lead.", "The remaining notes are on the crystal's structure and ground state.", "Without spin–orbit coupling, the gap in r²SCAN+rVV10 of a halide of Tl or Pb is typically about 10% too narrow.", "With spin–orbit coupling a gap in r²SCAN+rVV10 is usually too narrow, so it needn't be nearer the real one than the gap without."], "caution": "The crystal's structure or ground state is in some doubt; see the notes after the results.", "structure": {"cell": {"a": 8.664, "b": 4.417, "c": 9.234, "beta": 95.36}, "sites": [["Pb", "2e", 0.1619, 0.25, 0.1583], ["In", "2e", 0.6296, 0.25, 0.3017], ["Br", "2e", 0.087, 0.25, 0.8188], ["Br", "2e", 0.3021, 0.25, 0.4586], ["Br", "2e", 0.618, 0.25, 0.8892]], "relaxed_in": "r²SCAN+rVV10", "starting_structure": "a calculated one from the Alexandria database"}, "values": {"refractive_index_at_long_wavelengths": 2.34, "electronic_permittivity": 5.46, "refractive_index_at_589_nm": 2.59, "refractive_index_at_589_nm_by_polarisation": {"at 33° from c": 2.5, "at 39° from a": 2.61, "along b": 2.64}, "birefringence_at_long_wavelengths": 0.098, "birefringence_at_589_nm": 0.137, "abbe_number": null, "onset_of_direct_absorption_at_1_per_μm_eV": 2.41, "onset_above_band_gap_eV": 0.03, "onset_of_direct_absorption_at_10_per_μm_eV": 2.86, "direct_absorption_at_589_nm_per_μm": 0, "efficiency_of_an_ideal_solar_cell_0.5_μm_thick_by_direct_absorption_percent": 13.8}, "ground_state": {"method": "r²SCAN+rVV10", "program": "dft", "energy_above_hull_meV_per_atom": 47, "magnetic_order": "none"}, "notes_on_the_results": {"notes": ["Every transition is moved up by 0.34 eV, which without the coupling would make the least direct gap 2.74 eV, as in HSE06. The coupling narrows r²SCAN's least direct gap by 0.34 eV, to 2.07 eV, which the shift makes 2.41 eV. It narrows r²SCAN's band gap by 0.34 eV, and the same change turns the 2.71 eV in HSE06 into 2.37 eV.", "The polarisations' onsets lie close together: their spread, from where one reaches 1 per μm to where all do, is 0.03 eV.", "Up to 9 eV, the mean ε₂, smoothed by 0.1 eV, has peaks of 4.0 at 3.3 eV and 8.5 at 4.9 eV.", "The mean index rises by 0.2821 from 656 to 486 nm, for an Abbe number of 5.6, which doesn't count, since the crystal absorbs at or near those wavelengths.", "Sunlight (AM1.5G) offers 7.9 mA/cm² above the band gap of 2.37 eV, of which a film 500 nm thick on a mirror, with no reflection at its front, absorbs 7.3. With only the radiative loss of a perfect absorber with that gap, a film's efficiency would be 13.8%.", "Without the coupling, by the same functional and shift, absorption would reach 1 per μm at 2.74 eV, which is 0.03 eV above its band gap of 2.71 eV; the spread between polarisations would be 0.25 eV; the index at 589 nm would be 2.44; a film's efficiency would be 7.4%.", "The remaining notes are on the crystal's structure and ground state.", "Another structure of this formula, one built by analogy with a form of PbInCl₃, in space group Cmcm, lies 21 meV per atom below the crystal."]}, "run_times": {"this_property": ["r²SCAN single point, 2 runs (10 atoms): 6 s (32 k-points) and 14 s (108 k-points) on 4 vCPUs (Intel Xeon).", "r²SCAN single point with band energies (10 atoms, 32 k-points, bands at 85 k-points): 6 s on 16 vCPUs (Intel Xeon).", "r²SCAN single point with band energies, 2 runs (10 atoms, 32 k-points): 16 s (bands at 33 k-points) and 17 s (bands at 43 k-points) on 4 vCPUs (Intel Xeon).", "HSE06 single point with band energies (10 atoms, 45 k-points, bands at 11 k-points): 19 s on 16 vCPUs (Intel Xeon).", "r²SCAN+SOC single point with band energies (10 atoms, 32 k-points, with a search for the band edges over many further k-points): 8 s on 16 vCPUs (Intel Xeon).", "r²SCAN+SOC single point with independent-particle optics (10 atoms, 36 k-points, 972-point k-mesh for the optics, 218 bands): 6.2 min on 16 vCPUs (Intel Xeon).", "r²SCAN single point with independent-particle optics (10 atoms, 36 k-points, 972-point k-mesh for the optics, 109 bands): 24 s on 16 vCPUs (AMD EPYC).", "r²SCAN single point with independent-particle optics (10 atoms, 60 k-points, 30-point k-mesh for the optics, 109 bands, k·p interpolation between the k-points): 88 s on 4 vCPUs (Intel Xeon).", "Together these used 2.1 vCPU-hours."]}}